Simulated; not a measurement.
{"formula": "La2Cu3Al5", "space_group": "Ibam", "property": "plasma frequency and Fermi velocity", "method": {"name": "r²SCAN", "program": "The DFT code and BoltzTraP2 26.3.1", "known_error": "In our tests on 28 metals, its plasma frequencies missed the measured ones by 13% in the median and were mostly too high, most of all in the magnets Fe and FeSn, at 1.7 and 2.6 times the measured."}, "notes": ["BoltzTraP2 interpolated the bands from 5067 irreducible k-points. The sums over the Fermi surface are at 300 K, without spin–orbit coupling. The plasma frequency is Drude's, unscreened. All electrons are taken to have one mean free path λ, which isn't calculated. Correlations that make electrons heavier are left out."], "structure": {"cell": {"a": 10.473, "b": 12.108, "c": 6.057}, "sites": [["La", "8j", 0.2508, 0.3719, 0], ["Cu", "4a", 0, 0, 0.25], ["Cu", "8j", 0.1288, 0.6231, 0], ["Al", "4b", 0.5, 0, 0.25], ["Al", "8g", 0, 0.2571, 0.25], ["Al", "8j", 0.1338, 0.1149, 0]], "relaxed_in": "r²SCAN", "starting_structure": "a calculated one from the Alexandria database"}, "values": {"plasma_frequency_eV": 3.99, "rms_fermi_velocity_1e5_m_per_s": 5.09, "resistivity_times_mean_free_path_1e-16_ohm_m2": 16.9, "lowest_plasma_frequency_eV": 3.85, "highest_plasma_frequency_eV": 4.23, "resistivity_times_mean_free_path_along_best_axis_1e-16_ohm_m2": 16.3, "resistivity_times_mean_free_path_along_worst_axis_1e-16_ohm_m2": 17.5}, "ground_state": {"method": "r²SCAN", "program": "dft", "energy_above_hull_meV_per_atom": 20, "magnetic_order": "none"}, "notes_on_the_results": {"notes": ["The plasma frequency is 4.23 eV along b, 3.87 along c and 3.85 along a, with a root mean square of 3.99. On their own k-mesh, these sums have 0.45 states per eV and atom at the Fermi level.", "The resistivity times λ is 16.3 × 10⁻¹⁶ Ω m² along b, 17.1 along c and 17.5 along a, with a harmonic mean of 16.9."]}, "run_times": {"this_property": ["r²SCAN single point with band energies, 19 runs (20 atoms, 144 k-points): from 21 s (bands at 51 k-points) to 85 s (bands at 724 k-points) on 16 vCPUs (AMD EPYC), summing to 20 min.", "BoltzTraP2, band interpolation and Boltzmann transport, 5 runs (20 atoms): from 4 s (10 bands, 51 irreducible k-points) to 25 s (10 bands, 1,718 irreducible k-points) on 4 vCPUs (AMD EPYC), summing to 48 s.", "BoltzTraP2, band interpolation and Boltzmann transport (20 atoms, 10 bands, 5,067 irreducible k-points): 4.9 min on 32 vCPUs (AMD EPYC).", "Together these used 8.1 vCPU-hours."]}}